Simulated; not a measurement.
{"material": "Pt₂Al₃ with Ag on 2 of 8 Pt sites and Pb on 1 of 12 Al sites", "family": "alloyed compounds of solder joints and wire bonds", "design": {"compound": "Pt2Al3", "pad_additive": "Ag", "pad_percent": 20, "solder_additive": "Pb", "solder_percent": 10}, "formula": "Pt6Ag2Al11Pb", "started_from": "a structure of the plain compound from a list of calculated crystals, which a learned potential may have relaxed", "space_group_of_that_start": "P-3m1", "method": "r²SCAN, at 0 K, with the cell and atoms relaxed and without spin–orbit coupling", "check_against_measurements": {"summary": "For plain compounds the change of volume passed its check against diffraction, where differences between two missed by 1.6 percentage points (root mean square, 106 crystals), or 2.1 for those of Fe and Co (19). So did an additive's effect on it in alloys without Fe or Co, missing by 0.8 in 10 series. The heat was compared with calorimetry on 52 crystals, and on 11 additions, whose effects it missed by 3.7 kJ for each mole of atoms, against a bar of 2.5, and the energy above rivals is unchecked.", "properties": {"change of volume": {"bar": "missed, with an error in an additive's effect of 1.01 percentage points in alloys with Fe or Co, the only ones that missed, against a bar of 1 and 1.7 for predicting no change", "least_change_taken_as_resolved": "2.2 percentage points"}, "heat of reaction": {"bar": "missed, with an error in a change of 11 kJ for each mole of atoms, against a bar of 8 and 27 for predicting no change", "least_change_taken_as_resolved": "11.1 kJ/mol of atoms"}}}, "warnings": "The compound is in the lowest of the ordered structures that were tried, which isn't always the one that is known, and it may form only when hot or under pressure. Most measured compounds of Cu, Ni, Fe and Co give out more heat than is calculated, so a positive heat needn't mean that one doesn't form. The rivals are the elements and a list of binary compounds, calculated in the same way, with no solid solutions or ternary compounds. Phonons aren't tested.", "volume_change_on_forming_from_the_solid_elements_percent": 2.07, "heat_of_formation_kJ_per_mole_of_atoms": -69.2, "energy_above_its_rivals_kJ_per_mole_of_atoms": 12.84, "rivals_lowest_mixture_by_shares_of_the_atoms": {"Ag": 0.1, "Pb": 0.05, "Pt2Al3": 0.25, "PtAl2": 0.6}, "largest_move_of_an_atom_on_relaxing_angstrom": 0.29, "largest_strain_of_the_cells_shape_percent": 1.0, "passes_the_test_of_stability": false, "test_of_stability": "On relaxing, no atom moves by over 0.6 Å and the cell's shape strains by at most 12%. The crystal also lies at most 5 kJ for each mole of atoms above its rivals, or, if the compound without additives already lies above its own rivals, at most 5 kJ more than that.", "volume_cubic_angstrom_per_atom": 16.971, "density_g_per_cm3": 9.248, "structure_before_relaxing": {"cell_angstrom": [[6.838, 0.0, 0.0], [-1.4234, 6.6883, 0.0], [-2.7073, -3.3441, 7.4524]], "symbols": ["Al", "Al", "Al", "Ag", "Pt", "Al", "Al", "Al", "Pt", "Pt", "Al", "Al", "Pb", "Pt", "Ag", "Al", "Al", "Al", "Pt", "Pt"], "fractional_positions": [[0.0, 0.0, 0.0], [0.49012, 0.84321, 0.33333], [0.50988, 0.15679, 0.16667], [0.25032, 0.08302, 0.33333], [0.74968, 0.91698, 0.16667], [0.0, 0.0, 0.5], [0.49012, 0.84321, 0.83333], [0.50988, 0.15679, 0.66667], [0.25032, 0.08302, 0.83333], [0.74968, 0.91698, 0.66667], [0.5, 0.5, 0.0], [0.99012, 0.34321, 0.33333], [0.00988, 0.65679, 0.16667], [0.75032, 0.58302, 0.33333], [0.24968, 0.41698, 0.16667], [0.5, 0.5, 0.5], [0.99012, 0.34321, 0.83333], [0.00988, 0.65679, 0.66667], [0.75032, 0.58302, 0.83333], [0.24968, 0.41698, 0.66667]]}, "structure_after_relaxing": {"cell_angstrom": [[6.8087, 0.0496, -0.0005], [-1.3688, 6.6524, 0.0048], [-2.7204, -3.3458, 7.4801]], "symbols": ["Al", "Al", "Al", "Ag", "Pt", "Al", "Al", "Al", "Pt", "Pt", "Al", "Al", "Pb", "Pt", "Ag", "Al", "Al", "Al", "Pt", "Pt"], "fractional_positions": [[-0.02388, -0.00464, -0.01469], [0.52753, 0.87358, 0.34736], [0.51951, 0.155, 0.14987], [0.26094, 0.10352, 0.34069], [0.74918, 0.92075, 0.16289], [-0.00297, -0.00402, 0.50469], [0.48271, 0.83522, 0.827], [0.51073, 0.16373, 0.68412], [0.24756, 0.08349, 0.83313], [0.74489, 0.92382, 0.66696], [0.50165, 0.50452, -0.00464], [0.96965, 0.33035, 0.35467], [0.02449, 0.64766, 0.17267], [0.73463, 0.5781, 0.3412], [0.26729, 0.38511, 0.16446], [0.51051, 0.51233, 0.51285], [0.97404, 0.33013, 0.79916], [0.01059, 0.66703, 0.67043], [0.74379, 0.57782, 0.82229], [0.24716, 0.41651, 0.6649]]}, "additives_sites": "One ordered arrangement, the lowest that the learned potential PET-MAD found on relaxing candidates. It also gave the starting volume.", "run_times": ["search of arrangements with the learned potential PET-MAD (20 atoms): 58 s on 16 vCPUs (AMD EPYC).", "r²SCAN relaxation of the cell, 2 runs (20 atoms): 329 to 1,285 s each on 16 vCPUs (Intel Xeon).", "r²SCAN bands in the DFT code (20 atoms): 179 s on 16 vCPUs (Intel Xeon)."]}